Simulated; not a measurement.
{"formula": "Ba3CaSb2", "space_group": "Immm", "property": "orbital make-up of the electronic states", "method": {"name": "r²SCAN+rVV10, with Löwdin's projections of the states", "program": "our DFT code", "known_error": "In our tests on 61 crystals, our DFT code and VASP agreed within 0.05 eV on a centre and 1 point on a share nine times in ten, but another choice of orbitals often changes a share by 10 to 60% of itself, and typically moves a centre by 0.1 eV, or by 0.3 for an early metal's d and 0.7 for a metal's p."}, "notes": ["Our DFT code projects the states on free atoms' orbitals, made orthogonal by Löwdin's method, and our own script averages over energy, so counts and shares are approximate.", "A shell's centre is the mean energy of the middle 80% of its filled states, over all its element's atoms, and its marks are the means around their 10% and 90% points. Its count includes its share of the bonds, so a formally empty shell has one too.", "Energies are from the Fermi level, and states are counted down to −17 eV. A shell may have gaps between its marks, so its centre is a mean and needn't be a level. Weight in a distant band can pull a mark far out, and the centre too.", "Densities of states are of both spins, and are converged to about 5%, except beside narrow peaks and in dips. Those at the Fermi level are averaged over about 0.1 eV, so beside a steep edge they take in its tail.", "The rest of the states lies in shells that aren't named, such as most elements' outer s, or in no orbital, as between the atoms. Most metals' empty p shells aren't projected on, so their neighbours' counts and shares take in part of that weight.", "The empty d shells of Ba and Ca are projected on for the shares, and not for the counts.", "The d shells of Ba and Ca are wide enough to take in part of the neighbours' states, so their weight at the Fermi level can be too high.", "These states are calculated without spin–orbit coupling, which would split Ba 5p and Sb 5p."], "structure": {"cell": {"a": 5.074, "b": 5.211, "c": 18.272}, "sites": [["Ba", "2a", 0, 0, 0], ["Ba", "4j", 0.5, 0, 0.1767], ["Ca", "2c", 0.5, 0.5, 0], ["Sb", "4j", 0.5, 0, 0.3693]], "relaxed_in": "r²SCAN+rVV10", "starting_structure": "a calculated one from the Alexandria database"}, "values": {"filled_shells": {"Ba 5p": {"electrons_per_atom": 6.0, "centre_eV": -14.56, "lower_mark_eV": -14.8, "upper_mark_eV": -14.2}, "Sb 5s": {"electrons_per_atom": 1.8, "centre_eV": -9.06, "lower_mark_eV": -9.3, "upper_mark_eV": -8.7}, "Sb 5p": {"electrons_per_atom": 5.0, "centre_eV": -2.28, "lower_mark_eV": -3.1, "upper_mark_eV": -1.7}}, "states_at_the_fermi_level_per_eV_per_atom": 0.37, "mean_states_per_eV_per_atom_in_ranges_from_the_fermi_level": {"−1.5 to 0 eV": 0.24, "−0.3 to 0 eV": 0.37, "0 to 0.3 eV": 0.44, "0 to 1.5 eV": 0.98}, "shares_at_the_fermi_level_percent": {"Ba 5d": 69, "Ca 3d": 11, "Sb 5p": 8, "the rest": 12}, "states_at_the_fermi_level_per_eV_per_atom_of_its_element": {"Ba 5d": 0.51, "Ca 3d": 0.25, "Sb 5s": 0.004, "Sb 5p": 0.086}}, "ground_state": {"method": "r²SCAN+rVV10", "program": "our DFT code", "energy_above_hull_meV_per_atom": 53, "magnetic_order": "none"}, "notes_on_the_results": {"notes": ["Within 1.5 eV of the Fermi level the density of states, per eV and atom and averaged over about 0.1 eV, is highest (1.34) at +0.75 eV. Within 1.5 eV of the Fermi level it is lowest (0.15) at −1.35 eV."]}, "run_times": {"this_property": ["Our DFT code, r²SCAN+rVV10 single point with density of states, 2 runs (6 atoms, 7×7×7 k-mesh, 14×14×14 k-mesh for the density of states): 37 to 53 s each on 16 vCPUs (Intel Xeon).", "Of these, the runs added for the analysis of the shells (methods run: r²SCAN+rVV10) used 9.9 vCPU-minutes.", "Of these, the runs added for the analysis of the Fermi level (methods run: r²SCAN+rVV10) used 14 vCPU-minutes.", "A calculation may also rest on runs that weren't added for it."]}}